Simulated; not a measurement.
{"formula": "Ni4Rh3", "space_group": "I4/mmm", "property": "Bader charges", "method": {"name": "r²SCAN, with Bader's analysis of the density", "program": "our DFT code", "known_error": "In our tests on over 100 crystals, our DFT code's and VASP's mean charges of an element differed by 0.01 e in the median, and by about 0.3 e at most, in perchlorates, where our DFT code's match a calculation with all the electrons."}, "notes": ["Sites are numbered by element in the order of the structure's list, and are given only where an element's atoms differ by 0.05 e or more.", "A Bader charge is not an oxidation state: in a salt it's usually smaller, and in an alloy it also counts how the atoms share the space.", "Our own script averages the atoms' charges, and gives any maximum of the density on a bond between two like atoms of a non-metal or metalloid to those atoms.", "Electrons between the atoms, as in an electride, count as an atom's unless the density has a maximum there.", "The remaining notes are on the crystal's structure and ground state.", "r²SCAN can give a metal moments that are too large, or that the real one lacks, and can choose the wrong order."], "caution": "The crystal's structure or ground state is in some doubt; see the notes after the results.", "values": {"mean_charges_e": {"Ni": 0.09, "Rh": -0.12}, "charges_of_unlike_sites_e": {"Rh1": -0.18, "Rh2": -0.1}, "mean_basin_volumes_Å3": {"Ni": 10.8, "Rh": 14.0}}, "structure": {"cell": {"a": 2.612, "c": 24.959}, "sites": [["Ni", "4e", 0, 0, 0.138], ["Ni", "4e", 0, 0, 0.428], ["Rh", "2a", 0, 0, 0], ["Rh", "4e", 0, 0, 0.29]], "relaxed_in": "r²SCAN", "starting_structure": "a calculated one from the Alexandria database"}, "ground_state": {"method": "r²SCAN", "program": "our DFT code", "energy_above_hull_meV_per_atom": 39, "magnetic_order": "ferromagnetic"}, "notes_on_the_results": {"notes": ["The remaining notes are on the crystal's structure and ground state.", "Another structure of this formula, one from Alexandria in space group C2/m, lies 21 meV per atom below the crystal.", "The ground state leaves out spin–orbit coupling, which is strong on Rh, and can change or remove the moments, and with them the order and any gap."]}, "run_times": {"this_property": ["Our DFT code, r²SCAN single point with Bader charges (7 atoms, 1,024 k-points, spin-polarised): 86 s on 4 vCPUs (Intel Xeon)."]}}